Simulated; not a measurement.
{"formula": "TlHgScF6", "space_group": "P312", "property": "electric field gradients and quadrupole couplings", "method": {"name": "r²SCAN", "program": "dft", "known_error": "These runs use's own PAW data, which differ from the ground state's."}, "notes": ["The gradients are for atoms at rest. Vzz is the tensor's principal value of largest size. A coupling is the size of eQVzz/h, for the isotope's tabulated quadrupole moment Q (Stone, IAEA, INDC(NDS)-0833, 2021).", "Spin–orbit coupling is left out, which can move the gradients at and beside Tl and Hg. In our tests it moved some heavy elements' by next to nothing, and Bi's in Bi₂Se₃ by over half.", "We haven't compared a gradient at Tl and Hg with measurement, so the known error doesn't cover it.", "The remaining notes are on the crystal's structure and ground state.", "The gap of a halide in r²SCAN is typically 25 to 35% too narrow, by our tests."], "caution": "Some of these results are doubtful; see the notes after them.", "values": {"sites": {"Tl": {"Vzz_1e21_V_per_m2": -0.65, "asymmetry": 0.0}, "Hg": {"Vzz_1e21_V_per_m2": 12.0, "asymmetry": 0.0, "Vzz_axis": "along c", "isotope": "201Hg", "quadrupole_coupling_size_MHz": 112, "highest_NQR_line_MHz": 56.0}, "Sc": {"Vzz_1e21_V_per_m2": 1.12, "asymmetry": 0.0, "isotope": "45Sc", "quadrupole_coupling_size_MHz": 5.94, "highest_NQR_line_MHz": 1.27}, "F": {"Vzz_1e21_V_per_m2": 4.82, "asymmetry": 0.81}}}, "structure": {"cell": {"a": 5.926, "c": 5.546}, "sites": [["Tl", "1a", 0, 0, 0], ["Hg", "1d", "1/3", "2/3", 0.5], ["Sc", "1f", "2/3", "1/3", 0.5], ["F", "6l", 0.3968, 0.0354, 0.2977]], "relaxed_in": "r²SCAN", "starting_structure": "a calculated one from the Alexandria database"}, "ground_state": {"method": "r²SCAN", "program": "dft", "energy_above_hull_meV_per_atom": 62, "magnetic_order": "none"}, "notes_on_the_results": {"notes": ["Where the asymmetry is near 1, Vzz's sign and axis say little."]}, "run_times": {"this_property": ["r²SCAN single point with electric field gradients (9 atoms, 7×7×7 k-mesh): 17 s on 4 vCPUs (Intel Xeon)."]}}